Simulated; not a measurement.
{"formula": "C12H28Cl2CuN4O2", "space_group": "P-1", "property": "band gap", "method": {"name": "HSE06, without phonons or spin–orbit coupling", "program": "dft", "known_error": "In our tests on nine magnetic oxides of copper, HSE06's gap was always wider than the measured one, by 1.4 eV on average."}, "notes": ["Whether the gap is direct is judged in the zone of the magnetic cell, which is twice as large as the crystal's primitive cell and folds its bands.", "Excitations within a partly filled d shell can absorb light far below this gap.", "The remaining notes are on the crystal's structure and ground state.", "r²SCAN binds monovalent Cu in halides too weakly against divalent Cu and the metal, by 0.3 to 0.5 eV for each Cu atom in our tests against measurement. So it makes the real CuCl, CuBr and CuI unstable, and halides with less Cu too stable.", "r²SCAN+rVV10 can choose the wrong magnetic order, or give one to a crystal that really has none."], "structure": {"cell": {"a": 6.443, "b": 7.712, "c": 8.575, "alpha": 95.85, "beta": 108.44, "gamma": 96.41}, "sites": [["N", "2i", 0.1659, 0.1492, 0.8922], ["N", "2i", 0.2283, 0.2554, 0.2488], ["H", "2i", 0.0463, 0.6159, 0.8368], ["H", "2i", 0.0743, 0.1511, 0.7715], ["H", "2i", 0.0805, 0.3904, 0.961], ["H", "2i", 0.1508, 0.8355, 0.6827], ["H", "2i", 0.1545, 0.6212, 0.5853], ["H", "2i", 0.1651, 0.5021, 0.343], ["H", "2i", 0.1515, 0.014, 0.4471], ["H", "2i", 0.3067, 0.0988, 0.8933], ["H", "2i", 0.3321, 0.4087, 0.9178], ["H", "2i", 0.3607, 0.1291, 0.6312], ["H", "2i", 0.4318, 0.4748, 0.2153], ["H", "2i", 0.4851, 0.3409, 0.4788], ["H", "2i", 0.4786, 0.1245, 0.3806], ["H", "2i", 0.4992, 0.2633, 0.1661], ["Cu", "1a", 0, 0, 0], ["C", "2i", 0.0476, 0.7106, 0.6139], ["C", "2i", 0.0755, 0.3699, 0.2809], ["C", "2i", 0.2316, 0.3332, 0.9766], ["C", "2i", 0.2464, 0.1436, 0.5101], ["C", "2i", 0.3616, 0.3372, 0.158], ["C", "2i", 0.3754, 0.2191, 0.4068], ["O", "2i", 0.0994, 0.2581, 0.5405], ["Cl", "2i", 0.3041, 0.8441, 0.0963]], "relaxed_in": "r²SCAN+rVV10", "starting_structure": "a measured one from the Crystallography Open Database"}, "values": {"band_gap_eV": 3.13, "gap_type": "indirect", "least_direct_gap_eV": 3.17, "sizes_of_the_largest_moments_within_atomic_spheres_μB": {"Cu": 0.68}}, "ground_state": {"method": "r²SCAN+rVV10", "program": "dft", "energy_above_hull_meV_per_atom": 163, "band_gap_eV": 1.27, "magnetic_order": "antiferromagnetic"}, "notes_on_the_results": {"notes": ["The remaining notes are on the crystal's structure and ground state.", "Its volume ends 7% smaller than in the measured structure from which it began. The calculation leaves out thermal and zero-point expansion."]}, "run_times": {"this_property": ["HSE06 single point with band energies (98 atoms, 12 k-points, bands at 6 k-points, spin-polarised): 1.8 min on 32 vCPUs (Intel Xeon)."]}}